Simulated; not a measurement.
{"film": "amorphous In–Zn oxide (In:Zn = 2:1)", "defect": "one added H", "method": "Plane-wave PAW DFT in VASP 6.6.1, with the potentials In_d, Ga_d_GW, Zn, O and H, at 450 eV, in a periodic amorphous cell of about 72 metal atoms, made self-consistent at the one k-point (¼, ¼, ¼). Each run begins with a rough one in PBEsol, which in a charged cell gives a BRMIX warning, as it starts from neutral atoms. Every run is a single point at a structure that r²SCAN relaxed in our DFT code, in a cell that a learned potential had quenched. A defect's structure is a minimum from a search about one site. It needn't be the lowest there, nor its charge the stable one. The cell has one defect for about 100 O, and a uniform background cancels any charge. Its O are matched to the perfect film's by the least movement, which also names any vacant site, and a distance from the defect is from the nearest of that site and its H. r²SCAN and LAK are meta-GGAs, and HSE06 is a screened hybrid. A quadrupole coupling, as NMR sees it, is C_Q = eQV_zz/h, where V_zz is the largest principal value in size of the electric field gradient at the nucleus, with the atoms at rest and no spin. η is that tensor's asymmetry, from 0 to 1, and near 1 the sign of C_Q means little. Q is 2.85783 for ²H, −25.58 for ¹⁷O, 772 for ¹¹⁵In, 107 for ⁷¹Ga and 122 for ⁶⁷Zn, in mb (Pyykkö, Mol. Phys. 116, 1328, 2018), the last good to 8%. The cores are frozen, so their polarisation is left out. The atoms described are any H, any hydroxyl's O, the nearest metal to any H on metal and, where electrons are trapped, the nearby metal or pair of metals whose spheres gain most s electrons in r²SCAN. Beside an H, those must also match the metals that hold the electrons in our DFT code. If that leaves no O or no metal, the most changed one is added, which is that within 4 Å whose 1s level the defect moves most, up or down. In, Ga and Zn count as bonded to O within 2.65, 2.35 and 2.5 Å, and to H within 2.45, 2.2 and 2.25, and H to O within 1.3.", "film's_making": "The film is modelled by 8 cubic, periodic and stoichiometric cells of 168 atoms, with no surface and no hydrogen of their own. A learned potential cooled each from a melt, at 30 K/ps from 1,900 to 700 K, at no pressure. Most compositions were cooled more slowly, but those like this one then tend to crystallise. r²SCAN relaxed the cells to zero pressure, though a cube keeps a shear stress of about 1 GPa, and aged them: it put a vacancy (neutral, and +2) or a proton at each O, or a hydride beside each metal atom, relaxed, undid that and relaxed again, and kept any form that was over 0.04 eV lower with no O–O or metal–metal bond. A wider search can still find lower ones. A sputtered or ALD film isn't made so, and its structure may differ.", "known_errors": "Against PySCF's r²SCAN with all electrons in 11 small molecules, the gradients at In, Ga and Zn were on average 10 to 12% too small with the usual potentials, and 2 to 4% with semicore ones, which free the next s and p shells. With either they were about 4% too small at O, and 3% too large at H. In four cells of amorphous InGaZnO₄, semicore potentials raised In's by 10%, Ga's by 9% and Zn's by 4%. No value here is corrected for that. In five defects' cells with the usual potentials, a cutoff of 600 eV or four k-points moved an element's in r²SCAN by under 1% on average. No larger cell was tried, and no second code has repeated a film.", "lab_check": "Against seven measured couplings of Zn, Ga and O in crystalline oxides and hydroxides, r²SCAN's median miss was 20%, which misses our bar of 15%, LAK's 20% and HSE06's 18%. r²SCAN's were 20 to 26% too small at three Ga, 43% at the one Zn, and up to 17% too large at three O. With semicore potentials, which we tried afterwards, its median miss was 18%. We found none at In or H, or in a film.", "series": "Quadrupole couplings: added H atoms in amorphous In–Zn oxide (In:Zn = 2:1)", "cell": {"name": "cell 7, site 121", "atoms_with_no_defect": "In48 Zn24 O96", "side_Å": 13.01, "film's_density_g/cm³": 6.48}, "charge": "+1", "hydrogen_is": "a hydroxyl", "atoms_within_4_Å_of_the_defect_or_described_below,_by_their_numbers_in_this_cell,_xyz_in_Å": "H 168: 0.00 0.00 0.00; O 113: -0.01 0.47 0.87; O 74: 1.06 -0.66 -1.17; Zn 67: 2.15 0.75 0.06; Zn 54: -0.37 -0.99 2.18; In 34: -1.24 2.23 0.82; O 150: -1.78 -1.74 -1.18; Zn 56: -2.81 -0.22 -0.54; In 24: 1.47 -2.52 -0.17; O 128: -0.17 -2.67 1.20; In 12: -0.74 -1.10 -2.82; O 124: -1.20 2.59 -1.29; O 107: 1.90 2.47 -0.95; In 9: 0.52 2.10 -2.47; O 121: -3.05 1.25 0.65; O 146: 2.93 -1.65 1.12; O 79: -0.91 0.93 -3.45; O 117: 0.96 -0.16 3.58; Zn 52: -1.08 -3.60 -0.37; In 11: 2.72 -0.82 -2.53; O 103: 3.39 1.27 1.50; O 153: -1.06 2.23 3.05", "nuclei": [{"nucleus": "²H of atom 168", "is": "a hydroxyl's H", "neighbours_(and_how_many_O_each_metal_has)": "nearest O at 0.987 and 1.71 Å; its O has Zn at 1.99 Å (4 O), In at 2.15 Å (5 O), Zn at 2.32 Å (5 O)", "C_Q_MHz": {"r²SCAN": 0.226, "LAK": 0.224, "HSE06": 0.227}, "η": {"r²SCAN": 0.04, "LAK": 0.04, "HSE06": 0.04}}, {"nucleus": "¹⁷O of atom 113", "is": "a hydroxyl's O", "neighbours_(and_how_many_O_each_metal_has)": "Zn at 1.99 Å (4 O), In at 2.15 Å (5 O), Zn at 2.32 Å (5 O); H at 0.987 Å", "from_the_defect_Å": 0.99, "in_the_perfect_film": "Zn at 1.94 Å (4 O), Zn at 1.95 Å (4 O), In at 2.08 Å (5 O)", "moved_from_there_Å": 0.22, "in_the_perfect_film_in_r²SCAN": {"C_Q_MHz": 6.28, "η": 0.03}, "C_Q_MHz": {"r²SCAN": -3.92, "LAK": -4.23, "HSE06": -3.99}, "η": {"r²SCAN": 0.69, "LAK": 0.6, "HSE06": 0.71}}, {"nucleus": "¹¹⁵In of atom 12", "is": "the most changed metal within 4 Å", "neighbours": "O at 2.05, 2.05, 2.13, 2.13 and 2.48 Å; nearest metal Zn at 3.21 Å", "from_the_defect_Å": 3.12, "in_the_perfect_film": "O at 2.06, 2.08, 2.13, 2.16 and 2.21 Å; nearest metal Zn at 3.09 Å", "moved_from_there_Å": 0.03, "in_the_perfect_film_in_r²SCAN": {"C_Q_MHz": -74, "η": 0.97}, "C_Q_MHz": {"r²SCAN": 205, "LAK": 203, "HSE06": 218}, "η": {"r²SCAN": 0.78, "LAK": 0.78, "HSE06": 0.78}}], "other_atoms_within_4_Å": {"columns": "the atom (and its neighbours), its distance from the defect in Å, C_Q in MHz in the perfect film in r²SCAN, the same here in r²SCAN, LAK and HSE06, and η here in r²SCAN", "rows": ["O 74 (In3Zn, was In3) 1.71 3.43 -1.34 -1.33 -1.41 0.60", "Zn 67 (5 O, was 4 O) 2.28 24.4 -11.8 -12.1 -12.2 0.20", "Zn 54 (4 O) 2.42 32.9 31.9 32.5 32.1 0.30", "In 34 (5 O) 2.68 -137 119 117 125 0.42", "O 150 (InZn3) 2.75 3.74 4.29 4.05 4.46 0.20", "Zn 56 (4 O) 2.88 -24.9 -21.6 -21.7 -23.0 0.23", "In 24 (6 O, was 5 O) 2.92 196 -168 -167 -177 0.67", "O 128 (In2Zn2) 2.93 3.16 2.93 2.76 3.03 0.30", "O 124 (In3) 3.14 4.30 4.56 4.20 4.87 0.68", "O 107 (In2Zn2) 3.26 -2.09 -1.68 -1.51 -1.83 0.63", "In 9 (5 O) 3.28 205 155 154 163 0.65", "O 121 (In2Zn) 3.36 5.30 5.20 4.75 5.49 0.63", "O 146 (In3Zn, was In2Zn) 3.54 -1.75 -1.21 -1.07 -1.32 0.84", "O 79 (In4) 3.68 2.31 2.66 2.51 2.78 0.81", "O 117 (In3Zn) 3.71 3.54 3.52 3.31 3.67 0.28", "Zn 52 (5 O) 3.78 -21.0 -18.5 -18.9 -19.0 0.80", "In 11 (6 O, was 5 O) 3.80 209 257 255 269 0.40", "O 103 (In2Zn, was In3Zn) 3.92 2.75 2.51 2.40 2.62 0.71", "O 153 (In4) 3.93 -1.98 -2.47 -2.30 -2.63 0.74"]}, "run_times": ["r²SCAN ground state, with core levels and field gradients, in VASP, 2 runs (168 to 169 atoms): 596 to 639 s each on 16 vCPUs (AMD EPYC, Intel Xeon).", "LAK ground state, with core levels and field gradients, in VASP (169 atoms): 641 s on 16 vCPUs (Intel Xeon).", "HSE06 ground state, with core levels and field gradients, in VASP (169 atoms): 2,566 s on 16 vCPUs (AMD EPYC)."]}